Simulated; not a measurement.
{"property": "binding energies and charge levels of a defect pair", "host": "4H-SiC", "formula": "SiC", "space_group": "P6_3mc", "defect": "a vacancy of C next to an interstitial H", "symbol": "v_C–H_i", "method": "The defects' values and the gaps are calculated by DFT, and not measured. The main ones are the hybrid HSE06's, with r²SCAN's beside them where those were obtained. The program is the DFT code, a plane-wave PAW code, at 420 eV, with one mean-value k-point in each supercell. In every functional the cell is held at r²SCAN's lattice, and the host's sites and the distances between them are r²SCAN's. At each charge r²SCAN relaxed many starts in the small cell (sites, bonds made or broken, spins and random moves), and the best of those in the main cell. HSE06 then relaxed the best few at the charges that might be stable, with further starts where a carrier might settle on one atom. In the main cell the lowest states' energies add r²SCAN's change from that k-point to a 2×2×2 mesh. Charged cells have Kumagai and Oba's correction (Phys. Rev. B 89, 195205), by our own code, with the static permittivity. Band edges are the perfect crystal's in the same functional, a hybrid's from a coarse mesh plus r²SCAN's change to a fine one, and they aren't shifted to the measured gap. As a check of the size, r²SCAN's lowest structures were relaxed again in the large cell. There is no spin–orbit coupling, dispersion term or vibrational energy. Each run's spin is collinear and fixed. Open shells with no net spin were tried only on dangling bonds in a covalent crystal, or where some moments had turned over by themselves. Holes on separate anions were mostly tried only with parallel spins, so their net spin is undecided.", "known_error": "Against 60 measured levels of pairs, most of them in Si and none a deep one in an oxide, this method's HSE06 missed by 0.09 eV on average and by at most 0.42, so close levels or spins may be in the wrong order, and 14 of the 60 came out metastable or at or beyond a band's edge. Against 18 measured binding energies HSE06 missed by 0.21 eV on average and by at most 0.74, nearly always binding too strongly. Other functionals' values weren't checked against measurements. Levels in wide-gap oxides and nitrides are probably less sure, since they move with the share of exact exchange. The large cell moved about 95% of r²SCAN's levels and bindings by 0.09 eV or less, though it tends to move a layered host's further. Searching 61 defects again, with three times the random moves, found a lower state in HSE06 for 5 of them, by 0.2 to 0.5 eV, and at 7 of 183 stable charges.", "definitions": "The two parts are nearest neighbours of their kinds of site, and an interstitial lies beside its partner or on an atom beside it. A binding energy is the separate parts' energy less the pair's, so it's positive where they attract. At a fixed charge the parts share it in the cheapest way that their counted states allow, which may leave a hole (h⁺) or an electron (e⁻) to the crystal. At a given Fermi level each has its own stable charge, and electrons come and go at that level. A neutral defect is the lowest of its neutral state and its charged ones with their carriers given to the crystal, at the band's edge or self-trapped. Each charge has the lowest sites, shape and spin that were found for it, so a level may join states on unlike sites. Levels are thermodynamic. Stable charges, structures and unlabelled values are HSE06's. A level at or just beyond an edge is of a localised state, and may lie inside the real gap, above all where HSE06's is too narrow. Another functional's values are for the same charges, from its own valence band, and may lie outside its own gap. They're left out where no such state was obtained in it, or its lowest isn't counted. A state isn't counted if a carrier has over 30% of its weight spread on the far half of the atoms, so shallow, hydrogen-like levels are missing, and such a donor or acceptor shows as charged across the gap. Nor is one in which the host breaks down at an extreme charge, by joining its anions with more holes than the parts bring or by further atoms leaving their sites, though most that have a milder charge's shape do count, as do most pairs with v_O at +2. Such states weren't searched in full. A state's energy is its cell's less the perfect cell's, with its electrons exchanged at the valence band's top and no reservoir for its atoms. Its nearest atoms are in Å from its middle. An atom's moment is the spin in its share of the cell, which can be a neighbour's dangling bond's. A small v is a vacancy.", "notes_with_values_in_HSE06_unless_they_name_another_method": [], "band_gap_eV": {"HSE06": 3.14, "r2SCAN": 2.6}, "binding_energies": {"at_fixed_charge": [{"reaction": "v_C(+2) + H_i(+1) → v_C–H_i(+3)", "binding_eV": {"HSE06": 0.83, "r2SCAN": 0.84, "r2SCAN_in_the_large_cell": 0.86}}, {"reaction": "v_C(0) + H_i(+1) → v_C–H_i(+1)", "binding_eV": {"HSE06": 2.61, "r2SCAN": 2.7, "r2SCAN_in_the_large_cell": 2.67}}, {"reaction": "v_C(+1) + H_i(-1) → v_C–H_i(0)", "binding_eV": {"HSE06": 2.45, "r2SCAN": 2.41, "r2SCAN_in_the_large_cell": 2.38}}, {"reaction": "v_C(0) + H_i(-1) → v_C–H_i(-1)", "binding_eV": {"HSE06": 1.54, "r2SCAN": 1.63, "r2SCAN_in_the_large_cell": 1.57}}], "by_fermi_level_in_HSE06": [{"fermi_level": "the valence band's top", "reaction": "v_C(+2) + H_i(+1) → v_C–H_i(+3)", "binding_eV": {"HSE06": 0.83}}, {"fermi_level": "mid-gap", "reaction": "v_C(+2) + H_i(+1) + 2 e⁻ → v_C–H_i(+1)", "binding_eV": {"HSE06": 2.34}}, {"fermi_level": "the conduction band's bottom", "reaction": "v_C(-2) + H_i(-1) → v_C–H_i(-1) + 2 e⁻", "binding_eV": {"HSE06": 0.72}}], "between_neutral_defects_in_HSE06": {"binding_eV": {"HSE06": 3.0}, "with_their_carriers_in_the_crystal": []}}, "stable_charges_in_HSE06": [3, 1, 0, -1], "charge_transition_levels": [{"transition": "(+3/+1)", "above_valence_band_eV": {"HSE06": 0.81, "r2SCAN": 0.4, "r2SCAN_in_the_large_cell": 0.41}, "below_conduction_band_in_HSE06_eV": 2.33}, {"transition": "(+1/0)", "above_valence_band_eV": {"HSE06": 1.96, "r2SCAN": 1.53, "r2SCAN_in_the_large_cell": 1.55}, "below_conduction_band_in_HSE06_eV": 1.18}, {"transition": "(0/-1)", "above_valence_band_eV": {"HSE06": 2.66, "r2SCAN": 2.22, "r2SCAN_in_the_large_cell": 2.23}, "below_conduction_band_in_HSE06_eV": 0.48}], "levels_of_metastable_charges_between": [{"transition": "(+3/+2)", "above_valence_band_eV": {"HSE06": 0.88, "r2SCAN": 0.4}, "below_conduction_band_in_HSE06_eV": 2.26}, {"transition": "(+2/+1)", "above_valence_band_eV": {"HSE06": 0.75, "r2SCAN": 0.4}, "below_conduction_band_in_HSE06_eV": 2.39}], "parts_alone": {"v_C": {"stable_charges_in_HSE06": [2, 1, 0, -1, -2], "charge_transition_levels": [{"transition": "(+2/+1)", "above_valence_band_eV": {"HSE06": 1.66, "r2SCAN": 1.21, "r2SCAN_in_the_large_cell": 1.21}, "below_conduction_band_in_HSE06_eV": 1.48}, {"transition": "(+1/0)", "above_valence_band_eV": {"HSE06": 1.75, "r2SCAN": 1.45, "r2SCAN_in_the_large_cell": 1.42}, "below_conduction_band_in_HSE06_eV": 1.39}, {"transition": "(0/-1)", "above_valence_band_eV": {"HSE06": 2.72, "r2SCAN": 2.23, "r2SCAN_in_the_large_cell": 2.26}, "below_conduction_band_in_HSE06_eV": 0.42}, {"transition": "(-1/-2)", "above_valence_band_eV": {"HSE06": 2.74, "r2SCAN": 2.35, "r2SCAN_in_the_large_cell": 2.34}, "below_conduction_band_in_HSE06_eV": 0.4}]}, "H_i": {"stable_charges_in_HSE06": [1, -1], "charge_transition_levels": [{"transition": "(+1/-1)", "above_valence_band_eV": {"HSE06": 1.77, "r2SCAN": 1.34, "r2SCAN_in_the_large_cell": 1.34}, "below_conduction_band_in_HSE06_eV": 1.37}], "levels_of_metastable_charges_between": [{"transition": "(+1/0)", "above_valence_band_eV": {"HSE06": 2.34, "r2SCAN": 1.88, "r2SCAN_in_the_large_cell": 1.88}, "below_conduction_band_in_HSE06_eV": 0.8}, {"transition": "(0/-1)", "above_valence_band_eV": {"HSE06": 1.2, "r2SCAN": 0.81, "r2SCAN_in_the_large_cell": 0.8}, "below_conduction_band_in_HSE06_eV": 1.94}]}}, "states": [{"method": "HSE06, with r²SCAN's change to the finer mesh in its energy", "charge": 3, "stable_for_fermi_levels_eV": [0.0, 0.81], "net_spin_μB": 0, "structure": "One H lies between the sites, with 1 Si at 1.76 Å. A 4-fold site of C is empty, 0.31 Å from the H.", "energy_eV": {"HSE06": 236.384}, "of_which_Kumagai_Oba_correction_eV": 1.308, "nearest_atoms": ["H -0.01 -0.11 0.10", "Si 0.00 -1.80 0.59", "Si -1.76 1.12 0.63", "Si 1.79 1.13 0.63", "Si 0.01 0.11 -2.45"], "next_state_found": {"method": "HSE06, with r²SCAN's change to the finer mesh in its energy", "higher_by_eV": {"HSE06": 0.04}, "net_spin_μB": 0, "structure": "One H lies on a 4-fold site of C, with 1 Si at 1.77 Å."}}, {"method": "HSE06, with r²SCAN's change to the finer mesh in its energy", "charge": 2, "stable_for_fermi_levels_eV": null, "net_spin_μB": 1, "structure": "One H lies between the sites, with 1 Si at 1.55 Å. A 4-fold site of C is empty, 0.55 Å from the H. Its largest moments, in μB, are 0.18 on H, 0.14 on Si, 0.13 on Si and 0.12 on Si.", "energy_eV": {"HSE06": 237.261}, "of_which_Kumagai_Oba_correction_eV": 0.551}, {"method": "HSE06, with r²SCAN's change to the finer mesh in its energy", "charge": 1, "stable_for_fermi_levels_eV": [0.81, 1.96], "net_spin_μB": 0, "structure": "One H lies between the sites, with 2 Si at 1.58 to 1.73 Å. A 4-fold site of C is empty, 1.01 Å from the H.", "energy_eV": {"HSE06": 238.009}, "of_which_Kumagai_Oba_correction_eV": 0.126, "nearest_atoms": ["H -0.33 0.19 -0.33", "Si 0.22 -0.12 -1.79", "Si -1.34 0.78 0.95", "Si 0.46 -1.91 1.06", "Si 1.89 0.56 1.06", "C -1.26 -1.08 -2.25", "C 0.31 1.65 -2.25", "C -2.77 -0.19 0.31", "C -1.21 2.50 0.31"], "next_state_found": {"method": "HSE06, with r²SCAN's change to the finer mesh in its energy", "higher_by_eV": {"HSE06": 0.07}, "net_spin_μB": 0, "structure": "One H lies between the sites, with 1 Si at 1.44 Å. A 4-fold site of C is empty, 0.74 Å from the H."}}, {"method": "HSE06, with r²SCAN's change to the finer mesh in its energy", "charge": 0, "stable_for_fermi_levels_eV": [1.96, 2.66], "net_spin_μB": 1, "structure": "One H lies between the sites, with 2 Si at 1.56 to 1.76 Å. A 4-fold site of C is empty, 0.90 Å from the H. Its largest moments, in μB, are 0.27 on Si, 0.15 on H and 0.12 on Si.", "energy_eV": {"HSE06": 239.964}, "of_which_Kumagai_Oba_correction_eV": 0, "nearest_atoms": ["H -0.29 0.16 -0.31", "Si 0.23 -0.13 -1.75", "Si -1.33 0.76 0.97", "Si 0.44 -1.81 1.01", "Si 1.80 0.53 1.00", "C -1.29 -1.05 -2.28", "C 0.27 1.65 -2.28", "C -1.27 2.52 0.30", "C -2.83 -0.15 0.30"], "next_state_found": {"method": "HSE06, with r²SCAN's change to the finer mesh in its energy", "higher_by_eV": {"HSE06": 0.09}, "net_spin_μB": 1, "structure": "One H lies between the sites, with 1 Si at 1.51 Å. A 4-fold site of C is empty, 0.80 Å from the H. Its largest moments, in μB, are 0.32 on Si and 0.14 on H."}}, {"method": "HSE06, with r²SCAN's change to the finer mesh in its energy", "charge": -1, "stable_for_fermi_levels_eV": [2.66, 3.14], "net_spin_μB": 0, "structure": "One H lies between the sites, with 2 Si at 1.61 to 1.65 Å. A 4-fold site of C is empty, 0.86 Å from the H.", "energy_eV": {"HSE06": 242.622}, "of_which_Kumagai_Oba_correction_eV": 0.206, "nearest_atoms": ["H -0.30 -0.17 -0.26", "Si 0.33 0.17 -1.70", "Si -1.29 -0.72 0.94", "Si 0.43 1.75 0.92", "Si 1.76 -0.49 0.89", "C -1.24 1.05 -2.30", "C -1.27 -2.51 0.26", "C 0.30 -1.62 -2.31", "C -2.83 0.16 0.26"], "next_state_found": {"method": "HSE06, with r²SCAN's change to the finer mesh in its energy", "higher_by_eV": {"HSE06": 0.05}, "net_spin_μB": 0, "structure": "One H lies between the sites, with 1 Si at 1.48 Å. A 4-fold site of C is empty, 0.77 Å from the H."}}, {"method": "HSE06, with r²SCAN's change to the finer mesh in its energy", "charge": -2, "stable_for_fermi_levels_eV": null, "net_spin_μB": 1, "structure": "One H lies between the sites, with 2 Si at 1.56 to 1.57 Å. A 4-fold site of C is empty, 0.96 Å from the H. Its largest moments, in μB, are 0.20 on Si, 0.20 on Si and 0.10 on H.", "energy_eV": {"HSE06": 245.917}, "of_which_Kumagai_Oba_correction_eV": 0.738}, {"method": "HSE06, with r²SCAN's change to the finer mesh in its energy", "charge": -3, "stable_for_fermi_levels_eV": null, "net_spin_μB": 0, "structure": "One H lies between the sites, with 3 Si at 1.70 to 1.72 Å. A 4-fold site of C is empty, 0.92 Å from the H.", "energy_eV": {"HSE06": 249.536}, "of_which_Kumagai_Oba_correction_eV": 1.585}], "search": {"charges_tried": [-3, -2, -1, 0, 1, 2, 3, 4, 5], "r2SCAN_relaxations_in_the_small_cell": 502, "r2SCAN_relaxations_in_the_main_cell": 72, "HSE06_relaxations": 30}, "host_crystal": {"lattice": "relaxed in r²SCAN", "primitive_cell_Å": ["3.0775 0.0000 0.0000", "-1.5388 2.6652 0.0000", "0.0000 0.0000 10.0765"], "atoms_Å": ["Si 0.0000 0.0000 10.0762", "Si 0.0000 0.0000 5.0380", "Si 0.0000 1.7768 2.5194", "Si 1.5388 0.8884 7.5577", "C 0.0000 0.0000 1.8885", "C 0.0000 0.0000 6.9268", "C 0.0000 1.7768 4.4143", "C 1.5388 0.8884 9.4526"], "static_permittivity_in_r2SCAN_xx_yy_zz": [9.7, 9.7, 10.4], "supercells": {"small": {"atoms": 96, "nearest_image_Å": 10.7}, "main": {"atoms": 160, "nearest_image_Å": 12.3, "matrix": [[0, 4, 0], [2, -1, -1], [-5, -2, 0]], "k_point": [0.188, 0.145, 0.25]}, "large": {"atoms": 320, "nearest_image_Å": 15.9}}}, "run_times": ["search of many r²SCAN relaxations, four at a time, in the small cell, 14 runs (95 to 97 atoms): 430 to 1,121 s each on 16 vCPUs (AMD EPYC).", "r²SCAN relaxation, in the main cell, 73 runs: 21 to 233 s each on 8 vCPUs (AMD EPYC).", "HSE06 band edges, in the primitive cell (8 atoms): 8 s on 32 vCPUs (AMD EPYC).", "r²SCAN band edges, in the primitive cell, 2 runs (8 atoms): 6 to 10 s each on 32 vCPUs (AMD EPYC).", "HSE06 relaxation, in the main cell, 31 runs: 5 to 12 s each on one H100.", "r²SCAN single point, in the main cell on 2×2×2 k-points, 42 runs: 26 to 95 s each on 16 vCPUs (AMD EPYC).", "r²SCAN single point, in the main cell, 19 runs: 19 to 46 s each on 8 vCPUs (AMD EPYC).", "r²SCAN relaxation, in the large cell: 31 s on 32 vCPUs (AMD EPYC).", "r²SCAN relaxation, in the large cell, 4 runs: 5 to 6 s each on one H100."]}